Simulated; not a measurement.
{"material": "MnZn₃ on GaN(0001)", "family": "contacts to nitride semiconductors", "design": {"semiconductor": "GaN", "face": "(0001)", "contact": "MnZn3"}, "method": "Our DFT code. The contact is strained by up to 7% to fit the semiconductor's face, in up to eight orientations. For each, the learned potential PET-MAD searches where the two crystals end and how their outer atoms lie. Cells are ranked by its interface energy plus its energy for straining 1 nm of the contact. The lowest four, of those within 0.4 J/m² of the lowest, are relaxed in r²SCAN with PAW at 480 eV. Each alternates semiconductor and contact, with no vacuum and two interfaces, which are searched separately. Unless the face is polar, its barrier is the mean of the two. The electrostatic potential in the semiconductor's middle places the bulk's HSE06 band edges against r²SCAN's Fermi level, and the result is the mean over the cells. A cell's k-mesh is shifted to leave out the zone's centre and its other high-symmetry points, so that r²SCAN's narrow gap holds the Fermi level back less. VASP supplied the edges' small steps from the k-mesh to the true extrema, and the valence edge's rise by spin–orbit coupling.", "check_against_measurements": {"summary": "This method failed its comparison with measurements on such contacts. Against published electron barriers of 13 contacts on GaN and AlN, it was 1.16 eV off (root mean square), though studies of n-type and p-type layers differ by more than that among themselves. Within one study, the difference between two contacts was 1.00 eV off, which is worse than the 0.42 eV of predicting none. AlGaN₂, BN, most compounds and interface energies are unchecked. That comparison came before the search was made to favour stoichiometric faces, and a rerun of most of its cases was still worse than predicting none. The calculated gaps of GaN and AlN are 3.15 and 5.61 eV, against a measured 3.43 (Liu et al., MRS Proceedings) and 6.02 (Physical Review B 82, 075208, 2010). So these values are this method's, and aren't known to be a real contact's.", "properties": {}}, "no_result": "2 of its 2 cells gave no result, as their electrons didn't reach self-consistency, their distances or energies were impossible, or their runs were lost.", "run_times": ["structure search with the learned potential PET-MAD, 2 runs (83 to 138 atoms): 673 to 908 s each on 16 vCPUs (AMD EPYC)."]}